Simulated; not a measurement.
{"formula": "LuPbH", "space_group": "P-6m2", "property": "plasma frequency and Fermi velocity", "method": {"name": "r²SCAN", "program": "The DFT code and BoltzTraP2 26.3.1", "known_error": "In our tests on 28 metals, its plasma frequencies missed the measured ones by 13% in the median and were mostly too high, most of all in the magnets Fe and FeSn, at 1.7 and 2.6 times the measured."}, "notes": ["BoltzTraP2 interpolated the bands from 259 irreducible k-points. The sums over the Fermi surface are at 300 K, without spin–orbit coupling. The plasma frequency is Drude's, unscreened. All electrons are taken to have one mean free path λ, which isn't calculated. Correlations that make electrons heavier are left out."], "structure": {"cell": {"a": 3.576, "c": 5.066}, "sites": [["Lu", "1a", 0, 0, 0], ["Pb", "1d", "1/3", "2/3", 0.5], ["H", "1e", "2/3", "1/3", 0]], "relaxed_in": "r²SCAN", "starting_structure": "a calculated one from the Open Quantum Materials Database"}, "values": {"plasma_frequency_eV": 5.5, "rms_fermi_velocity_1e5_m_per_s": 10.3, "resistivity_times_mean_free_path_1e-16_ohm_m2": 17.0, "lowest_plasma_frequency_eV": 2.55, "highest_plasma_frequency_eV": 6.49, "resistivity_times_mean_free_path_along_best_axis_1e-16_ohm_m2": 12.3, "resistivity_times_mean_free_path_along_worst_axis_1e-16_ohm_m2": 76.5}, "ground_state": {"method": "r²SCAN", "program": "dft", "energy_above_hull_meV_per_atom": 0, "magnetic_order": "none"}, "notes_on_the_results": {"notes": ["The plasma frequency is 6.49 eV in the ab plane and 2.55 along c, with a root mean square of 5.50. On their own k-mesh, these sums have 0.20 states per eV and atom at the Fermi level.", "The resistivity times λ is 12.3 × 10⁻¹⁶ Ω m² in the ab plane and 76.5 along c, with a harmonic mean of 17.0."]}, "run_times": {"this_property": ["r²SCAN single point with band energies, 3 runs (3 atoms, 968 k-points): from 14 s (bands at 105 k-points) to 15 s (bands at 320 k-points) on 4 vCPUs (Intel Xeon), summing to 44 s.", "BoltzTraP2, band interpolation and Boltzmann transport, 2 runs (3 atoms, 2 bands): 6 s (105 irreducible k-points) and 6 s (259 irreducible k-points) on 4 vCPUs (Intel Xeon).", "Together these used 3.7 vCPU-minutes."]}}